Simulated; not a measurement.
{"formula": "Ti4AlC3", "space_group": "P6_3/mmc", "property": "surface energy and work function", "of": {"face": "(1 0 -1 0)", "termination": "Al (out of Ti2AlC2), with 2 Ti (out of Ti4C2) at 0.89 Å, 2 C (out of Ti2AlC2) at 1.77 Å, Ti2Al (out of Ti2AlC2) at 2.66 Å, Ti2C2 (out of Ti4C2) at 3.55 Å, Ti2C2 (out of Ti2AlC2) at 4.44 Å and Ti2AlC2 at 5.32 Å beneath it as cut"}, "method": {"name": "r²SCAN on a slab", "program": "dft", "known_error": "In our r²SCAN tests, work functions were 0.2 eV too low on average and up to 0.7 (37 faces of 16 crystals), and five elements' mean surface energies within 21% of measurement; compounds' are untested."}, "notes": ["The surface stress is rough: in our test on one face of a metal, it went from 0.8 to 1.9 N/m with the mesh and the thickness.", "The cut isn't flat, but goes round some atoms.", "The cut breaks 38.7 Ti–Ti (2.98 to 3.07 Å), 16.6 Ti–C (2.07 to 2.23 Å), 5.5 Al–Al (3.07 Å) and 5.5 Ti–Al (2.89 Å) bonds per nm², for the two new faces together.", "The slab is bare and stoichiometric. A learned potential (PET-OMat) chose its cut and starting positions, from which r²SCAN relaxed it. A reconstruction may have been missed, and no other thickness was tried."], "structure": {"cell": {"a": 3.073, "c": 23.57}, "sites": [["Ti", "4e", 0, 0, 0.153], ["Ti", "4f", "1/3", "2/3", 0.0509], ["Al", "2c", "1/3", "2/3", 0.25], ["C", "2a", 0, 0, 0], ["C", "4f", "1/3", "2/3", 0.6081]], "relaxed_in": "r²SCAN", "starting_structure": "a calculated one, made by putting other elements into a structure from the Materials Project or the Crystallography Open Database and relaxing it with the learned potential PET-OMat", "slab": {"atoms": 64, "thickness_A": 10.6, "surface_cell": {"a": 3.07, "b": 23.57, "gamma": 90.0}}}, "values": {"surface_energy_J_per_m2": 2.15, "work_function_eV": 3.95, "tensile_surface_stress_averaged_over_directions_N_per_m": 1.5, "outer_atoms_move_out_from_slab_middle_A": {"Al": -0.49}}, "ground_state": {"method": "r²SCAN", "program": "dft", "energy_above_hull_meV_per_atom": 0, "magnetic_order": "none"}, "run_times": {"this_property": ["The learned potential PET-OMat, first guess at the structure, which DFT may not use (16 atoms): 12 s on 4 vCPUs (Intel Xeon).", "The learned potential PET-OMat, screening and relaxations of candidate slabs, 4 runs: from 38 s (at most 112 atoms, 1 face) to 2.2 min (at most 112 atoms, 11 faces) on 16 vCPUs, summing to 5.3 min.", "r²SCAN relaxation in a fixed cell (16 atoms, 144 k-points, cell with vacuum, 4 steps): 50 s on 4 vCPUs (AMD EPYC 7R13).", "r²SCAN single point, 4 runs (16 atoms): from 28 s (324 k-points, cell with vacuum) to 4.1 min (1,350 k-points) on 4 vCPUs, summing to 8.0 min.", "r²SCAN relaxation in a fixed cell, 2 runs (64 atoms, 24 k-points, cell with vacuum, 5 steps): 81 s to 2.5 min each on 16 vCPUs (AMD EPYC).", "r²SCAN single point, 2 runs (64 atoms, 54 k-points, cell with vacuum): 78 s to 2.8 min each on 16 vCPUs (AMD EPYC).", "Together these used 4.1 vCPU-hours.", "These runs were for 3 cuts of its faces together."]}}